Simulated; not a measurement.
{"formula": "BaCa2Zn", "space_group": "Cmcm", "property": "Bader charges", "method": {"name": "r²SCAN, with Bader's analysis of the density", "program": "our DFT code", "known_error": "In our tests on over 100 crystals, our DFT code's and VASP's mean charges of an element differed by 0.01 e in the median, and by about 0.3 e at most, in perchlorates, where our DFT code's match a calculation with all the electrons."}, "notes": ["A Bader charge is not an oxidation state: in a salt it's usually smaller, and in an alloy it also counts how the atoms share the space.", "Our own script averages the atoms' charges, and gives any maximum of the density on a bond between two like atoms of a non-metal or metalloid to those atoms.", "The remaining notes are on the crystal's structure and ground state.", "r²SCAN can give a metal moments that are too large, or that the real one lacks, and can choose the wrong order."], "caution": "Some of these results are doubtful; see the notes after them.", "structure": {"cell": {"a": 4.431, "b": 13.87, "c": 10.328}, "sites": [["Ba", "4c", 0, 0.0606, 0.25], ["Ca", "8f", 0, 0.3455, 0.0644], ["Zn", "4c", 0, 0.758, 0.25]], "relaxed_in": "r²SCAN", "starting_structure": "a calculated one from the Alexandria database"}, "values": {"mean_charges_e": null}, "ground_state": {"method": "r²SCAN", "program": "our DFT code", "energy_above_hull_meV_per_atom": 42, "magnetic_order": "ferromagnetic", "kind_of_order_is_decided_in_this_method": false}, "notes_on_the_results": {"notes": ["A run for this analysis departs from the ground state's: a moment differs by 1.46 μB. So one of the two isn't converged, or they are in different states. For that reason its figures, which follow, don't count as the crystal's values.", "Bader charges, in e, as each element's mean: Ba +0.85, Ca +0.76 and Zn −2.38.", "The atoms' regions have mean volumes, in Å³, of: Ba 40.0, Ca 30.4 and Zn 57.9.", "The remaining notes are on the crystal's structure and ground state.", "The magnetic order is undecided, since a rougher run with opposed spins, which are slight within the atomic spheres, ended near or below parallel spins and wasn't followed up."]}, "run_times": {"this_property": ["Our DFT code, r²SCAN single point with Bader charges (8 atoms, 288 k-points, spin-polarised): 11 min on 16 vCPUs (Intel Xeon)."]}}